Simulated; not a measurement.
{"formula": "La8InGa2", "space_group": "Immm", "property": "plasma frequency and Fermi velocity", "method": {"name": "r²SCAN", "program": "The DFT code and BoltzTraP2 26.3.1", "known_error": "In our tests on 28 metals, its plasma frequencies missed the measured ones by 13% in the median and were mostly too high, most of all in the magnets Fe and FeSn, at 1.7 and 2.6 times the measured."}, "notes": ["BoltzTraP2 interpolated the bands from 5726 irreducible k-points. The sums over the Fermi surface are at 300 K, without spin–orbit coupling. The plasma frequency is Drude's, unscreened. All electrons are taken to have one mean free path λ, which isn't calculated. Correlations that make electrons heavier are left out."], "values": {"plasma_frequency_eV": 2.36, "rms_fermi_velocity_1e5_m_per_s": 2.63, "resistivity_times_mean_free_path_1e-16_ohm_m2": 24.8, "lowest_plasma_frequency_eV": 2.33, "highest_plasma_frequency_eV": 2.38, "resistivity_times_mean_free_path_along_best_axis_1e-16_ohm_m2": 23.9, "resistivity_times_mean_free_path_along_worst_axis_1e-16_ohm_m2": 25.9}, "structure": {"cell": {"a": 5, "b": 8.861, "c": 15.545}, "sites": [["La", "4g", 0, 0.3327, 0], ["La", "4i", 0, 0, 0.1525], ["La", "8l", 0, 0.2237, 0.344], ["In", "2b", 0, 0.5, 0.5], ["Ga", "4j", 0.5, 0, 0.305]], "relaxed_in": "r²SCAN", "starting_structure": "a calculated one from the Alexandria database"}, "ground_state": {"method": "r²SCAN", "program": "dft", "energy_above_hull_meV_per_atom": 75, "magnetic_order": "none"}, "notes_on_the_results": {"notes": ["The plasma frequency is 2.38 eV along b, 2.37 along c and 2.33 along a, with a root mean square of 2.36. On their own k-mesh, these sums have 0.97 states per eV and atom at the Fermi level.", "The resistivity times λ is 23.9 × 10⁻¹⁶ Ω m² along b, 24.7 along c and 25.9 along a, with a harmonic mean of 24.8."]}, "run_times": {"this_property": ["r²SCAN single point with band energies, 15 runs (11 atoms, 135 k-points): from 24 s (bands at 51 k-points) to 2.4 min (bands at 1,431 k-points) on 16 vCPUs, summing to 17 min.", "BoltzTraP2, band interpolation and Boltzmann transport, 5 runs (11 atoms): from 4 s (11 bands, 51 irreducible k-points) to 27 s (12 bands, 2,002 irreducible k-points) on 4 vCPUs (AMD EPYC), summing to 46 s.", "BoltzTraP2, band interpolation and Boltzmann transport (11 atoms, 12 bands, 5,726 irreducible k-points): 2.5 min on 32 vCPUs (AMD EPYC).", "Together these used 5.9 vCPU-hours."]}}